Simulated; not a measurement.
{"formula": "Cs2TlCaCl5", "space_group": "P4/mmm", "property": "orbital make-up of the electronic states", "method": {"name": "r²SCAN+rVV10, with Löwdin's projections of the states", "program": "our DFT code", "known_error": "In our tests on 61 crystals, our DFT code and VASP agreed within 0.05 eV on a centre and 1 point on a share nine times in ten, but another choice of orbitals often changes a share by 10 to 60% of itself, and typically moves a centre by 0.1 eV, or by 0.3 for an early metal's d and 0.7 for a metal's p."}, "notes": ["Our DFT code projects the states on free atoms' orbitals, made orthogonal by Löwdin's method, and our own script averages over energy, so counts and shares are approximate.", "A shell's centre is the mean energy of the middle 80% of its filled states, over all its element's atoms, and its marks are the means around their 10% and 90% points. Its count includes its share of the bonds, so a formally empty shell has one too.", "Energies are from the valence-band top, and states are counted down to −17 eV. A shell may have gaps between its marks, so its centre is a mean and needn't be a level. Weight in a distant band can pull a mark far out, and the centre too.", "The shares of the highest filled and the lowest empty state are means over any states that are degenerate with them. Those within 0.3 eV can differ, since a flatter band nearby can outweigh that state.", "The rest of the states lies in shells that aren't named, such as most elements' outer s, or in no orbital, as between the atoms. Most metals' empty p shells aren't projected on, so their neighbours' counts and shares take in part of that weight.", "The empty d shell of Ca is projected on for the shares, and not for the counts.", "The empty d shell of Cs isn't projected on, so the other atoms' shares take in part of that weight.", "The d shell of Ca is wide enough to take in part of the neighbours' states, so its weight in the filled states can be too high.", "These states are calculated without spin–orbit coupling, which would split Cs 5p and Tl 6p.", "The remaining notes are on the crystal's structure and ground state.", "Without spin–orbit coupling, the gap in r²SCAN+rVV10 of a halide of Tl or Pb is typically about 10% too narrow.", "With spin–orbit coupling a gap in r²SCAN+rVV10 is usually too narrow, so it needn't be nearer the real one than the gap without."], "values": {"filled_shells": {"Cs 5p": {"electrons_per_atom": 6.0, "centre_eV": -6.37, "lower_mark_eV": -6.5, "upper_mark_eV": -6.2}, "Tl 6s": {"electrons_per_atom": 2.0, "centre_eV": -3.3, "lower_mark_eV": -3.8, "upper_mark_eV": -0.5}, "Tl 6p": {"electrons_per_atom": 0.6, "centre_eV": null, "lower_mark_eV": null, "upper_mark_eV": -0.6}, "Cl 3p": {"electrons_per_atom": 5.7, "centre_eV": -1.35, "lower_mark_eV": -2.5, "upper_mark_eV": -0.5}}, "shares_within_0.3_eV_of_the_valence_band_top_percent": {"Cl 3p": 82, "Tl 6s": 15, "Tl 6p": 1, "the rest": 1}, "shares_within_0.3_eV_of_the_conduction_band_bottom_percent": {"Tl 6p": 85, "Cl 3p": 4, "the rest": 10}, "shares_of_the_highest_filled_state_percent": {"Cl 3p": 81, "Tl 6s": 18, "the rest": 1}, "shares_of_the_lowest_empty_state_percent": {"Tl 6p": 86, "Cl 3p": 3, "the rest": 11}}, "structure": {"cell": {"a": 5.219, "c": 11.706}, "sites": [["Cs", "2g", 0, 0, 0.2851], ["Tl", "1c", 0.5, 0.5, 0], ["Ca", "1d", 0.5, 0.5, 0.5], ["Cl", "1a", 0, 0, 0], ["Cl", "2e", 0, 0.5, 0.5], ["Cl", "2h", 0.5, 0.5, 0.2653]], "relaxed_in": "r²SCAN+rVV10", "starting_structure": "a calculated one from the Alexandria database"}, "ground_state": {"method": "r²SCAN+rVV10", "program": "our DFT code", "energy_above_hull_meV_per_atom": 60, "magnetic_order": "none"}, "notes_on_the_results": {"notes": ["Part of Tl 6p lies far down, among the s bands, which pull its lower mark down to −13.2 eV, and can pull its centre too, which comes out at −3.03 eV, so neither is given as a value.", "The highest energy at which Cs 5p holds most of the states is −6.22 eV, and the next band begins 2.35 eV above that."]}, "run_times": {"this_property": ["Our DFT code, r²SCAN+rVV10 single point with density of states, 2 runs (9 atoms, 75 k-points, 605-point k-mesh for the density of states): 14 to 16 s each on 16 vCPUs (Intel Xeon).", "Of these, the runs added for the analysis of the shells (methods run: r²SCAN+rVV10) used 4.3 vCPU-minutes.", "Of these, the runs added for the analysis of the band edges (methods run: r²SCAN+rVV10) used 3.7 vCPU-minutes.", "A calculation may also rest on runs that weren't added for it."]}}